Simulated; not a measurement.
{"formula": "Sr8Ca2Ag", "space_group": "Immm", "property": "magnetic ground state among collinear orders", "method": {"name": "r²SCAN", "program": "dft", "known_error": "On metals with no moment on V to Ni or in an f shell in our tests, it told rightly whether a magnet has a net moment or is an antiferromagnet in 4 of 7, gave moments to 7 of 18 that have no magnetic order, and made weak magnets' moments several times too large. Its competing phases and elements may have used any of our builds. Put on one zero, their energies agreed within 0.13 meV per atom in nine of ten, but about one magnetic run in fifty ended in another state."}, "notes": ["The moments are spins alone, and a site's is that within a sphere whose radius is about 0.4 of its atom's shortest bond.", "A label such as Sr3 counts that element's sites, in the structure's order.", "The polarisation is averaged over about 0.1 eV."], "caution": "Some of these results are doubtful; see the notes after them.", "values": {"magnetic_order": "ferromagnetic", "kind_of_order_is_decided_in_this_method": false, "net_moment_μB_per_formula_unit": 0.99, "magnetisation_T": 0.021, "site_moments_μB": {"Sr3": 0.04, "Sr2": 0.07, "Sr1": 0.03, "Ca": 0.05, "Ag": 0.03}, "spin_polarisation_at_fermi_level_percent": 14}, "structure": {"cell": {"a": 6.66, "b": 8.255, "c": 19.759}, "sites": [["Sr", "4g", 0, 0.2413, 0], ["Sr", "4i", 0, 0, 0.1931], ["Sr", "8l", 0, 0.2466, 0.3803], ["Ca", "4j", 0.5, 0, 0.31], ["Ag", "2b", 0, 0.5, 0.5]], "relaxed_in": "r²SCAN", "starting_structure": "a calculated one from the Alexandria database"}, "ground_state": {"method": "r²SCAN", "program": "dft", "energy_above_hull_meV_per_atom": 54}, "notes_on_the_results": {"notes": ["By their coarse meshes of k-points, the list's energies can be several meV off.", "The crystal's relaxation began in space group C2/m with 11 atoms in the primitive cell, and ended within 0.03 Å of the higher symmetry of space group Immm.", "The magnetic order is undecided, since a rougher run with opposed spins, which are slight within the atomic spheres, ended near or below parallel spins and wasn't followed up. The values are for the lowest of the other states. DFT often gives a metal weak moments that the real one lacks, so this one's may not be real.", "No state is clearly lower than this one, of those found from seven collinear starts. The list's distances and energies, per Sr or Ca atom, are from rougher runs with fewer k-points, on the structure relaxed from parallel spins. With the two compared states relaxed and with the full k-points, the best other state lies 22 meV per Sr or Ca atom higher. One rougher run, whose opposed spins are slight within the atomic spheres, ended 1.4 meV per Sr or Ca atom below parallel spins, and isn't counted among the other states. So parallel spins may lead by less or not at all."]}}